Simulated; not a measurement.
{"formula": "CsPbI3", "space_group": "Pnma", "property": "the gap and the moments in a hybrid functional", "method": {"name": "a hybrid functional, starting from the crystal as relaxed in r²SCAN+rVV10", "program": "dft", "settings": {"hybrid": "B3LYP"}, "run_in": "B3LYP", "as_run": ["The DFT code calculated the crystal as relaxed in r²SCAN+rVV10, with no atom moved, in B3LYP, which has 20% exact exchange at every range, with parameters fitted to molecules."], "in_general": "Bands and any moments are made self-consistent in the hybrid from the ground state's magnetic order, with atoms held and without spin–orbit coupling. The less a crystal screens, the more exact exchange it needs. In our tests against 125 nonmagnetic solids' measured gaps, HSE06 was mostly nearer where PBE0 gave under 5 eV, which averaged 0.5 too wide. PBE0 was nearer above. Beyond 6.5 eV both fell short. The DFT code gives the levels and the moments, and our own scripts find the band edges among them.", "caveats": ["Spin–orbit coupling, which is left out, may narrow this gap. In our tests on 186 insulators with lead, pooled over methods from PBE and r²SCAN to hybrids and G₀W₀, it took 0.3 eV off the gap in the median, and up to 1.4.", "Two forms have this group. This is the yellow one, and the black perovskite is calculated apart."]}, "notes": ["The DFT code calculated the crystal as relaxed in r²SCAN+rVV10, with no atom moved, in B3LYP, which has 20% exact exchange at every range, with parameters fitted to molecules."], "values": {"band_gap_by_B3LYP_in_eV": 3.6}, "structure": {"cell": {"a": 10.448, "b": 4.789, "c": 17.746}, "sites": [["Cs", "4c", 0.0836, 0.25, 0.1715], ["Pb", "4c", 0.3396, 0.25, 0.9391], ["I", "4c", 0.1999, 0.25, 0.7862], ["I", "4c", 0.3385, 0.25, 0.5022], ["I", "4c", 0.4669, 0.25, 0.1142]], "relaxed_in": "r²SCAN+rVV10", "starting_structure": "a measured one from the Crystallography Open Database"}, "notes_on_the_results": {"notes": ["Band gap (B3LYP): 3.60 eV, indirect, from a point near k = (0, 0.17, 0) to the zone-boundary point k = (0.5, 0, 0.5). The least direct gap is 3.64 eV, at a point near k = (0.39, 0, 0). Spin–orbit coupling, which is left out, may narrow this gap. In our tests on 186 insulators with lead, pooled over methods from PBE and r²SCAN to hybrids and G₀W₀, it took 0.3 eV off the gap in the median, and up to 1.4. r²SCAN+rVV10's own gap is 2.82 eV, and its least direct gap is 2.87 eV. Here k is in the reciprocal axes of the conventional cell."]}, "run_times": {"this_calculation": ["B3LYP single point with band energies (20 atoms, 10 k-points, bands at 9 k-points): 38 s on 32 vCPUs (AMD EPYC)."]}}